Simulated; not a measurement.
{"formula": "CrAu8Ga2", "space_group": "C2/m", "property": "Mössbauer parameters", "of": {"nucleus": "197Au"}, "method": {"name": "r²SCAN", "program": "dft", "known_error": "Those of linear gold(I) were 11 to 38% too small, and those of square-planar gold(III) up to 1.9 mm/s off, most of all where the measured one is near zero. These runs use the DFT code's usual PAW data, as the ground state did."}, "notes": ["The hyperfine field rests on the calculated magnetic order, leaves out its orbital and dipolar parts, which can be as large, and isn't given as a value. It has hardly been tested at this nucleus, and may be several times off.", "Spin–orbit coupling is left out, which can move the gradients at and beside Au. In our tests it moved some heavy elements' by next to nothing, and Bi's in Bi₂Se₃ by over half.", "The gradients are those of the magnetic state, whose order, uneven filling of the orbitals or slight distortion can give a site a gradient or an asymmetry that the structure's symmetry forbids.", "Where the asymmetry is near 1, the signs and Vzz's axis say little.", "The remaining notes are on the crystal's structure and ground state.", "r²SCAN puts the magnetic metals Cr, Fe and Co too low in energy beside many of their compounds, so one that has been made can seem unstable, most of all where that element is among its competing phases.", "r²SCAN can give a metal moments that are too large, or that the real one lacks, and can choose the wrong order."], "caution": "The crystal's structure or ground state is in some doubt; see the notes after the results.", "structure": {"cell": {"a": 14.99, "b": 3.917, "c": 6.92, "beta": 110.04}, "sites": [["Cr", "2a", 0, 0, 0], ["Au", "4i", 0.1215, 0, 0.4439], ["Au", "4i", 0.1668, 0, 0.8817], ["Au", "4i", 0.3564, 0, 0.8377], ["Au", "4i", 0.4768, 0, 0.2828], ["Ga", "4i", 0.2798, 0, 0.3192]], "relaxed_in": "r²SCAN", "starting_structure": "a calculated one from the Alexandria database"}, "values": {"sites": {"Au1": {"isomer_shift_mm_per_s": null, "quadrupole_splitting_mm_per_s": -1.13, "Vzz_1e21_V_per_m2": -9.42, "asymmetry": 0.93, "Vzz_axis": "towards a neighbouring Au", "contact_hyperfine_field_T": null}, "Au2": {"isomer_shift_mm_per_s": null, "quadrupole_splitting_mm_per_s": -0.55, "Vzz_1e21_V_per_m2": -5.06, "asymmetry": 0.32, "Vzz_axis": "at 47° to its shortest bond (to Ga)", "contact_hyperfine_field_T": null}, "Au3": {"isomer_shift_mm_per_s": null, "quadrupole_splitting_mm_per_s": -1.07, "Vzz_1e21_V_per_m2": -8.94, "asymmetry": 0.89, "Vzz_axis": "at 79° to its shortest bond (to Ga)", "contact_hyperfine_field_T": null}, "Au4": {"isomer_shift_mm_per_s": null, "quadrupole_splitting_mm_per_s": -0.62, "Vzz_1e21_V_per_m2": -5.8, "asymmetry": 0.0, "Vzz_axis": "at 45° to its shortest bond (to Au)", "contact_hyperfine_field_T": null}}}, "ground_state": {"method": "r²SCAN", "program": "dft", "energy_above_hull_meV_per_atom": 48, "magnetic_order": "ferromagnetic", "kind_of_order_is_decided_in_this_method": false}, "notes_on_the_results": {"notes": ["The parameters are for atoms at rest. Velocities are for the γ ray of 77.3 keV. The splitting has the sign of eQVzz, for the ground level's tabulated quadrupole moment Q of +547 mb (Stone, IAEA, INDC(NDS)-0833, 2021). A site's number counts its element's sites in the structure's order.", "At Au1 the isomer shift comes out as +1.41 mm/s.", "At Au1 the calculation gives a contact hyperfine field of −21.2 T, counted as positive along the crystal's net spin moment.", "At Au2 the isomer shift comes out as +0.86 mm/s.", "At Au2 the calculation gives a contact hyperfine field of −34.6 T, counted as positive along the crystal's net spin moment.", "At Au3 the isomer shift comes out as +0.85 mm/s.", "At Au3 the calculation gives a contact hyperfine field of −65.5 T, counted as positive along the crystal's net spin moment.", "At Au4 the isomer shift comes out as +0.65 mm/s.", "At Au4 the calculation gives a contact hyperfine field of −66.1 T, counted as positive along the crystal's net spin moment.", "By Löwdin's projections in the DFT code, Au1's d orbitals hold 9.66 electrons, and dxy + dx²−y² − (dxz + dyz)/2 − dz² is 0.00, with z along the axis of Vzz; Au3's d orbitals hold 9.70 electrons, and dxy + dx²−y² − (dxz + dyz)/2 − dz² is −0.02, with z along the axis of Vzz; Au4's d orbitals hold 9.75 electrons, and dxy + dx²−y² − (dxz + dyz)/2 − dz² is +0.02, with z along the axis of Vzz. These counts move charge from anions to cations, so they compare only between sites with like neighbours, and to about 0.03 electron. A positive imbalance makes Vzz more positive, but uneven p orbitals, which aren't counted, often outweigh it.", "The isomer shift is against a source in Pt, from the density at the nucleus by a straight line that is fitted to the measured shifts of 12 sites. It misses those by nearly a fifth of their range, so the shift isn't given as a value.", "The remaining notes are on the crystal's structure and ground state.", "The crystal's relaxation moved far from the starting structure.", "Started from a learned potential's guess instead, DFT relaxes the crystal into another form, with space group Immm and 17.42 Å³ per atom, which is 4 meV per atom lower."]}, "run_times": {"this_property": ["r²SCAN single point with electric field gradients (11 atoms, 1,024 k-points, spin-polarised): 1.7 min on 16 vCPUs (Intel Xeon).", "r²SCAN single point with electric field gradients on a coarser k-mesh as a check (11 atoms, 525 k-points, spin-polarised): 47 s on 16 vCPUs (Intel Xeon).", "r²SCAN single point (11 atoms, 600 k-points, spin-polarised): 79 s on 16 vCPUs (AMD EPYC).", "Together these used 61 vCPU-minutes."]}}